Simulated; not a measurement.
{"material": "amorphous Sb₄₄Te₅₆", "nominal_atomic_percent": {"Sb": 44.0, "Te": 56.0}, "how_its_cells_were_made": "A learned potential (a NEP) cooled 6 melts of about 100 atoms (starting temperature 1200 K) at 0.7 to 6.3 K/ps, under 0.3 GPa, and another, PET-MAD, annealed them. VASP, in r²SCAN+rVV10 without spin, then relaxed each glass's atoms and volume at 0 K. The melts were cooled under a load, which was chosen to bring six trial glasses near their measured densities. So fast a quench leaves more disorder than a real glass has, and the composition may really crystallise or unmix.", "cell": "Number 1 of 6. One cell's values scatter about the glass's.", "atoms_in_the_cell": {"Sb": 44, "Te": 56}, "structure": {"method": "A learned potential's quench, last relaxed in r²SCAN+rVV10 by our DFT code.", "cubic_cell_side_angstrom": 15.253, "positions_angstrom": {"Sb": [[11.5, 9.79, 4.55], [3.37, 3.24, 6.38], [14.11, 6.52, 4.23], [1.46, 8.47, 5.57], [3.68, 4.74, 14.78], [8.11, 7.07, 14.04], [7.14, 10.77, 12.85], [15.24, 13.43, 5.18], [11.31, 15.04, 13.22], [9.08, 3.19, 7.17], [2.1, 6.37, 8.7], [10.09, 13.54, 6.09], [12.95, 3.42, 14.71], [9.8, 11.0, 11.65], [1.62, 1.43, 13.27], [13.73, 7.85, 0.81], [0.59, 3.43, 11.32], [2.13, 4.51, 4.07], [12.83, 7.67, 11.22], [8.24, 11.82, 9.33], [4.1, 8.18, 13.22], [8.69, 7.34, 6.5], [12.15, 11.73, 0.25], [1.37, 13.43, 1.36], [1.04, 9.91, 10.67], [11.72, 4.0, 6.41], [0.24, 9.32, 14.32], [2.93, 10.5, 7.02], [8.44, 10.95, 1.55], [4.55, 5.7, 7.31], [11.18, 3.76, 10.9], [0.7, 2.27, 2.74], [8.96, 2.97, 14.44], [3.16, 1.28, 9.46], [6.49, 6.37, 2.65], [14.77, 12.98, 12.02], [3.64, 15.0, 4.44], [6.22, 4.9, 10.01], [6.58, 14.83, 13.67], [6.08, 10.2, 5.32], [8.69, 14.85, 1.96], [6.55, 0.41, 7.2], [3.38, 8.88, 9.38], [13.31, 11.61, 8.03]], "Te": [[15.25, 4.77, 6.11], [0.4, 1.98, 8.97], [4.05, 7.31, 5.04], [14.44, 14.48, 14.36], [9.12, 1.22, 12.04], [6.83, 4.71, 13.0], [14.14, 10.53, 5.5], [1.21, 7.05, 1.47], [6.43, 8.32, 11.53], [11.45, 1.97, 8.5], [8.96, 5.56, 8.87], [10.42, 9.45, 0.06], [14.19, 14.1, 2.64], [14.19, 8.74, 8.94], [13.09, 5.37, 9.59], [2.06, 9.34, 2.91], [6.5, 2.15, 9.67], [4.29, 2.4, 13.29], [4.96, 13.14, 0.04], [8.87, 13.29, 14.49], [0.75, 7.45, 12.26], [10.46, 12.46, 2.87], [6.88, 1.53, 0.57], [4.03, 14.4, 7.74], [2.59, 14.64, 11.47], [10.06, 8.38, 10.6], [10.49, 10.65, 7.07], [5.6, 2.16, 5.02], [7.43, 5.15, 5.22], [3.15, 4.82, 10.88], [11.18, 1.4, 0.57], [13.27, 4.43, 2.55], [1.02, 3.95, 0.03], [9.4, 14.34, 8.8], [11.51, 2.53, 4.0], [3.24, 10.77, 13.01], [2.9, 0.68, 1.71], [11.33, 5.43, 13.6], [8.84, 5.61, 1.25], [14.07, 10.48, 1.92], [11.76, 7.14, 5.73], [9.05, 0.88, 4.72], [1.17, 0.86, 5.4], [13.0, 14.33, 6.75], [4.71, 4.1, 2.1], [8.3, 9.0, 3.8], [1.09, 12.24, 8.3], [6.09, 12.65, 11.02], [2.67, 12.33, 3.77], [13.28, 10.6, 12.96], [6.62, 8.92, 7.75], [12.48, 13.8, 10.61], [6.2, 13.37, 2.63], [13.08, 1.96, 12.17], [5.96, 8.35, 0.25], [7.08, 12.93, 5.71]]}}, "density": {"method": "The volume that VASP's r²SCAN+rVV10 gave after the learned potential's quench.", "known_error": "It was about 4% under the measured density in 32 chalcogenide glasses and films.", "g_per_cm3": 5.85}, "thermal_conductivity": {"method": "Calculated by the harmonic theory of Allen and Feldman, in r²SCAN+rVV10 without spin, by our plane-wave PAW DFT code. That relaxed the cell's atoms again at its volume, to 0.003 eV/Å, and found its force constants by perturbation theory, at 300 eV and Γ. They were interpolated to 4×4×4 wavevectors, with the long-ranged forces of the Born charges. A mode's diffusivity sums its couplings to the others by the heat flux, and we gave that sum's delta function a Gaussian's standard deviation of 0.26 meV, which is four spacings of the lower half of the modes. The modes have Bose–Einstein statistics, and the structure is frozen at every temperature. Anharmonicity, the long free paths of sound waves, any electrons' heat and a film's interfaces are left out.", "known_error": "It usually reads low, and it failed its check on changes. For about 35 chalcogenide glasses and films at room temperature, it gave a median of about 0.75 of the measured value, and 0.6 to 1.15 for eight in ten. Most bulk selenides read about 0.7, as did Ge₂Sb₂Te₅, the best-measured film, while one laboratory's films and two Te-rich glasses mostly read high. It followed the changes among bulk Ge–Ga–Se glasses, but among like tellurides it did worse than assuming none. Other temperatures are unchecked, and many such glasses soften or crystallise below 600 K.", "at_300_k_w_per_m_k": 0.176, "along_x_y_and_z_at_300_k_w_per_m_k": [0.18, 0.173, 0.175], "by_temperature_w_per_m_k": {"100 K": 0.164, "150 K": 0.171, "200 K": 0.174, "250 K": 0.175, "300 K": 0.176, "400 K": 0.177, "500 K": 0.177, "600 K": 0.177}}, "dielectric_response": {"method": "Perturbation theory in r²SCAN+rVV10 by our DFT code, on one shifted k-point, with the ions' part from the harmonic modes at Γ. One soft mode can dominate that part in a cell.", "known_error": "These weren't checked against measurements, and defect levels in a quenched cell's gap can inflate them. In 99 chalcogenide cells the electronic constant was a median 6% above that of a method in VASP, and the static one 9%. In this cell, the program warned that the k-points may be too few for this response.", "electronic_dielectric_constant": 23.7, "static_dielectric_constant": 68.3, "mean_born_charges_e": {"Sb": 3.19, "Te": -2.51}}, "notes_on_the_results": {"remarks": ["5 of the 6 melts showed Bragg peaks at first, and ended amorphous only when cooled again, faster."]}, "run_times": ["r²SCAN+rVV10 relaxation, perturbation theory with a field and Allen–Feldman sums in our DFT code (100 atoms): 3,849 s on 16 vCPUs (AMD EPYC)."]}